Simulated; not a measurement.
{"formula": "AlB2", "space_group": "P6/mmm", "property": "plasma frequency and Fermi velocity", "method": {"name": "r²SCAN", "program": "The DFT code and BoltzTraP2 26.3.1", "known_error": "In our tests on 28 metals, its plasma frequencies missed the measured ones by 13% in the median and were mostly too high, most of all in the magnets Fe and FeSn, at 1.7 and 2.6 times the measured."}, "notes": ["BoltzTraP2 interpolated the bands from 572 irreducible k-points. The sums over the Fermi surface are at 300 K, without spin–orbit coupling. The plasma frequency is Drude's, unscreened. All electrons are taken to have one mean free path λ, which isn't calculated. Correlations that make electrons heavier are left out."], "values": {"plasma_frequency_eV": 9.17, "rms_fermi_velocity_1e5_m_per_s": 15.3, "resistivity_times_mean_free_path_1e-16_ohm_m2": 9.18, "lowest_plasma_frequency_eV": 8.41, "highest_plasma_frequency_eV": 10.52, "resistivity_times_mean_free_path_along_best_axis_1e-16_ohm_m2": 6.73, "resistivity_times_mean_free_path_along_worst_axis_1e-16_ohm_m2": 11.2}, "structure": {"cell": {"a": 2.993, "c": 3.269}, "sites": [["Al", "1a", 0, 0, 0], ["B", "2d", "1/3", "2/3", 0.5]], "relaxed_in": "r²SCAN", "starting_structure": "a calculated one from the Materials Project"}, "ground_state": {"method": "r²SCAN", "program": "dft", "energy_above_hull_meV_per_atom": 18, "magnetic_order": "none"}, "notes_on_the_results": {"notes": ["The plasma frequency is 8.41 eV in the ab plane and 10.52 along c, with a root mean square of 9.17.", "The resistivity times λ is 11.2 × 10⁻¹⁶ Ω m² in the ab plane and 6.73 along c, with a harmonic mean of 9.18."]}, "run_times": {"this_property": ["r²SCAN single point with band energies, 3 runs (3 atoms, 2,028 k-points): from 2 s (bands at 240 k-points) to 3 s (bands at 572 k-points) on 4 vCPUs (AMD EPYC), summing to 7 s.", "BoltzTraP2, band interpolation and Boltzmann transport, 2 runs (3 atoms, 3 bands): 8 s (240 irreducible k-points) and 9 s (572 irreducible k-points) on 4 vCPUs (AMD EPYC).", "Together these used 96 vCPU-seconds."]}}